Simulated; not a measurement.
{"material": "TaMoN", "structure_type": "space group P4/nmm", "space_group": "P4/nmm (129)", "method": "Plane-wave PAW DFT, on a perfect, fully ordered crystal. r²SCAN, PBEsol and RPBE each relaxed it at 0 K within its space group, and searched its primitive cell for a lower electronic or magnetic state. Each keeps its own lattice. The main method is r²SCAN, whose lattice and moments any further method takes, with no such search. Spin–orbit coupling is left out unless it's named. The linearised Boltzmann equation was solved with harmonic phonons and their couplings from density-functional perturbation theory. It leaves out thermal expansion, anharmonicity, defects, and scattering by other electrons or by spins. A mean resistivity is that of the mean conductivity. A mean free path is the Fermi surface's ρλ over the resistivity, unless it's weighted by the current.", "lab_check": "This method missed its lab check. At room temperature the main method differed from the measured phonon-limited resistivities of 10 compounds by a factor of 1.6 on average (7 too low). Studies of one compound can differ by 70%. It differed from 16 less certain values, most of which include defects' resistance, by a factor of 1.9 on average (15 too low).", "conventional_cell_by_method": {"r²SCAN": {"a_A": 3.0775, "c_A": 7.8151}, "PBEsol": {"a_A": 3.0664, "c_A": 7.7472}, "RPBE": {"a_A": 3.1065, "c_A": 7.8757}}, "primitive_cell_in_r²SCAN": {"vectors_A": [[3.0775, 0.0, 0.0], [0.0, 3.0775, 0.0], [0.0, 0.0, 7.8151]], "fractional_sites": [["Ta", 0.5, 0.0, 0.1664], ["Ta", 0.0, 0.5, 0.8336], ["Mo", 0.5, 0.0, 0.5969], ["Mo", 0.0, 0.5, 0.4031], ["N", 0.5, 0.0, 0.8767], ["N", 0.0, 0.5, 0.1233]]}, "doubts": ["Some of these results are doubtful; see the notes after them."], "by_method": {"PBEsol": {"resistivity_uohm_cm": {"373 K": {"along a": 11.0, "along c": 63.6, "mean": 15.2}, "673 K": {"along a": 20.7, "along c": 120.0, "mean": 28.6}}}, "RPBE": {"resistivity_uohm_cm": {"373 K": {"along a": 12.6, "along c": 82.7, "mean": 17.6}, "673 K": {"along a": 23.5, "along c": 154.0, "mean": 32.8}}}, "r²SCAN with spin–orbit coupling": {"resistivity_uohm_cm": {"373 K": {"along a": 12.1, "along c": 94.0, "mean": 17.1}, "673 K": {"along a": 23.0, "along c": 178.0, "mean": 32.4}}}, "r²SCAN": {"resistivity_uohm_cm": {"673 K": {"along a": 22.6, "along c": 164.0, "mean": 31.7}}}}, "no_result_at_295_K": {"r²SCAN": "Its harmonic phonons have imaginary modes, of up to 2.9i meV, beside which the resistivity has no converged value. With any such modes left out, the bulk's mean came to 12.9 µΩ cm at 295 K, which may be far off.", "PBEsol": "Its harmonic phonons have imaginary modes, of up to 3.2i meV, beside which the resistivity has no converged value. With any such modes left out, the bulk's mean came to 11.6 µΩ cm at 295 K, which may be far off.", "RPBE": "Its harmonic phonons have imaginary modes, of up to 3.2i meV, beside which the resistivity has no converged value. With any such modes left out, the bulk's mean came to 13.5 µΩ cm at 295 K, which may be far off.", "r²SCAN with spin–orbit coupling": "Its harmonic phonons have imaginary modes, of up to 1.5i meV, beside which the resistivity has no converged value. With any such modes left out, the bulk's mean came to 12.9 µΩ cm at 295 K, which may be far off."}, "no_result_at_373_K": {"r²SCAN": "Its harmonic phonons have imaginary modes, of up to 1.4i meV, beside which the resistivity has no converged value. With any such modes left out, the bulk's mean came to 17.2 µΩ cm at 373 K, which may be far off."}, "notes_on_the_results": {"doubts": ["In r²SCAN, PBEsol, RPBE and r²SCAN with spin–orbit coupling the program warned that its phonons hadn't converged with their meshes.", "Its lattice has imaginary harmonic phonons at 295 K in r²SCAN, PBEsol, RPBE and r²SCAN with spin–orbit coupling, of up to 3.2i meV. Whether the real crystal keeps this structure wasn't calculated."]}, "run_times": ["r²SCAN relaxation of the crystal, with a search for lower electronic states, in the DFT code (6 atoms): 75 s on 32 vCPUs (AMD EPYC).", "PBEsol relaxation of the crystal, with a search for lower electronic states, in the DFT code (6 atoms): 126 s on 32 vCPUs (Intel Xeon).", "RPBE relaxation of the crystal, with a search for lower electronic states, in the DFT code (6 atoms): 41 s on 32 vCPUs (AMD EPYC).", "r²SCAN phonons and phonon-limited resistivity, in the DFT code, 2 runs (6 atoms): 1,853 to 4,675 s each on 32 vCPUs (AMD EPYC 9755, Intel Xeon).", "PBEsol phonons and phonon-limited resistivity, in the DFT code, 2 runs (6 atoms): 2,208 to 3,412 s each on 32 vCPUs (AMD EPYC 9755).", "RPBE phonons and phonon-limited resistivity, in the DFT code, 2 runs (6 atoms): 1,508 to 3,623 s each on 32 vCPUs (AMD EPYC, Intel Xeon).", "r²SCAN with spin–orbit coupling phonons and phonon-limited resistivity, in the DFT code, 2 runs (6 atoms): 15,863 to 30,402 s each on 32 vCPUs (AMD EPYC 9755, Intel Xeon)."]}